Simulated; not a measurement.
{"formula": "InRhPuO6", "space_group": "P-31c", "property": "Bader charges", "method": {"name": "r²SCAN+U (U = 1 eV on Pu), with Bader's analysis of the density", "program": "our DFT code", "known_error": "In our tests on over 100 crystals, our DFT code's and VASP's mean charges of an element differed by 0.01 e in the median, and by about 0.3 e at most, in perchlorates, where our DFT code's match a calculation with all the electrons."}, "notes": ["A Bader charge is not an oxidation state: in a salt it's usually smaller, and in an alloy it also counts how the atoms share the space.", "Our own script averages the atoms' charges, and gives any maximum of the density on a bond between two like atoms of a non-metal or metalloid to those atoms.", "The values leave out spin–orbit coupling.", "The remaining notes are on the crystal's structure and ground state.", "r²SCAN+U can choose the wrong magnetic order, or give one to a crystal that really has none."], "caution": "The crystal's structure or ground state is in some doubt; see the notes after the results.", "values": {"mean_charges_e": {"In": 2.05, "Rh": 1.48, "Pu": 2.62, "O": -1.02}, "mean_basin_volumes_Å3": {"In": 11.8, "Rh": 11.2, "Pu": 14.0, "O": 12.5}}, "structure": {"cell": {"a": 5.219, "c": 9.476}, "sites": [["In", "2b", 0, 0, 0], ["Rh", "2c", "1/3", "2/3", 0.25], ["Pu", "2d", "2/3", "1/3", 0.25], ["O", "12i", 0.0123, 0.3497, 0.1304]], "relaxed_in": "r²SCAN+U (U = 1 eV on Pu)", "starting_structure": "a calculated one from the Alexandria database"}, "ground_state": {"method": "r²SCAN+U", "program": "our DFT code", "energy_above_hull_meV_per_atom": 151, "magnetic_order": "antiferromagnetic"}, "notes_on_the_results": {"notes": ["The remaining notes are on the crystal's structure and ground state.", "The ground state's moments on plutonium are the spins alone, without the orbital moments that spin–orbit coupling brings. The real moments on plutonium, and their order, may be quite different, or they may vanish."]}, "run_times": {"this_property": ["Our DFT code, r²SCAN+U single point with Bader charges (18 atoms, 196 k-points, spin-polarised): 42 s on 16 vCPUs (Intel Xeon)."]}}